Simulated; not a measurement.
{"material": "amorphous Ga₀.₉Be₀.₁O₁.₀₅N₀.₂₆ on GaN", "family": "amorphous insulators on GaN and silicon carbide", "design": {"channel": "GaN", "host": "Ga", "guest": "Be", "share": 0.1, "nitrogen": 0.2}, "what": "one cell of amorphous Ga₀.₉Be₀.₁O₁.₀₅N₀.₂₆", "formula": "Be6Ga51N15O60", "method": "Quenched from the melt with the learned potential PET-MAD, which also gave the vibrations, and relaxed with its cell in r²SCAN (our DFT code). The gap with vibrations is from one snapshot, so its difference from the gap at rest is noisy. A gap is at Γ. It passes over one filled level for every 20 anions, and up to as many empty ones that are spread over fewer than ten atoms. The optical permittivity is from r²SCAN in VASP.", "check_against_measurements": {"summary": "Barriers for holes were compared with 18 photoemission values from three groups, mostly of simple oxides on GaN. A change of insulator within one group's values was 0.63 eV off, against 1.03 eV for predicting no change, but among the metal oxides alone it was hardly better than predicting no change. Barriers for electrons failed the same check (1.6 eV off, no better than no change), and oxynitrides, the interface's own dipole and the other properties are unchecked.", "properties": {"barrier for holes": {"bar": "missed, with an error in a change of 0.63 eV, where 0.5 was allowed and predicting no change gives 1.03", "least_change_taken_as_resolved": "0.65 eV"}}, "failed": {"barrier for electrons": "an error in a change of 1.63 eV, against a bar of 0.50 and 1.60 for predicting no change"}}, "known_limit": "Against 12 measured cases on GaN and SiC, ten of this method's conduction edges were within about 0.8 eV, as often high as low. MgO's was about 3 eV too low, and that of an oxide of Al and Ti 1.5 eV too high. So a change in the barrier for electrons between insulators was no better than predicting none.", "caveats": ["By our own rule, a cell is partly crystallised if its cations' strongest Bragg peak is over half a perfect crystal's. Glassy ones have 0.15 to 0.4 of it, and some lie between.", "The hybrid's gaps of these glasses can miss those of real films by about 2 eV either way. Silica's is 9.9 eV against a measured 8.9 (Afanas'ev and Stesmans, 2000), and MgO's barriers on GaN are 2.3 eV for holes and 0.1 for electrons, against a measured 1.2 and 2.8 (Supardan and colleagues, 2019)."], "quench_ps": 15.3, "partly_crystallised": false, "density_g_cm3": 5.125, "optical_permittivity_zz": 3.865, "gap_ev": {"r2scan": 2.2, "hse06": 3.171, "dielectric_dependent_pbe0": 3.976, "dielectric_dependent_pbe0_with_vibrations": 3.933}, "cations": {"Be": {"anions_around": 3.833, "median_bond_angstrom": 1.637}, "Ga": {"anions_around": 4.176, "median_bond_angstrom": 1.888}}, "largest_force_left_ev_angstrom": 0.021, "structure_from_learned_potential": {"lattice_angstrom": [[11.571, 0.0, 0.0], [0.0, 11.571, 0.0], [0.0, 0.0, 11.571]], "sites_fractional": [["Ga", 0.7069, 0.6593, 0.9447], ["O", 0.5357, 0.9079, 0.1039], ["Ga", 0.9774, 0.4305, 0.3493], ["Ga", 0.7978, 0.0655, 0.4503], ["O", 0.1533, 0.9127, 0.0926], ["O", 0.5606, 0.025, 0.2788], ["Be", 0.9206, 0.2177, 0.3667], ["O", 0.9567, 0.1009, 0.4418], ["N", 0.0539, 0.0378, 0.6953], ["O", 0.1828, 0.0883, 0.2865], ["Ga", 0.2346, 0.7698, 0.5077], ["Ga", 0.39, 0.6865, 0.0352], ["Ga", 0.3332, 0.8136, 0.801], ["O", 0.2477, 0.4766, 0.6519], ["O", 0.7941, 0.1748, 0.3266], ["O", 0.704, 0.3862, 0.2156], ["Ga", 0.7045, 0.8677, 0.615], ["Ga", 0.7169, 0.1896, 0.7316], ["O", 0.647, 0.1741, 0.1184], ["O", 0.7608, 0.1658, 0.5742], ["Ga", 0.9229, 0.3901, 0.6246], ["Ga", 0.0347, 0.0786, 0.9366], ["Ga", 0.9904, 0.6331, 0.5142], ["N", 0.7149, 0.9302, 0.4559], ["Ga", 0.4901, 0.0534, 0.8005], ["Ga", 0.1902, 0.5945, 0.3162], ["Ga", 0.0558, 0.1218, 0.5653], ["N", 0.1637, 0.2251, 0.5154], ["O", 0.3831, 0.5175, 0.0367], ["O", 0.3598, 0.8053, 0.5911], ["Ga", 0.137, 0.4895, 0.7704], ["Ga", 0.2472, 0.3195, 0.6133], ["N", 0.779, 0.5622, 0.0662], ["N", 0.6579, 0.4362, 0.566], ["Ga", 0.7896, 0.1553, 0.0345], ["N", 0.4132, 0.0322, 0.4874], ["O", 0.6761, 0.6419, 0.3194], ["O", 0.464, 0.586, 0.5784], ["N", 0.478, 0.4859, 0.3464], ["Ga", 0.5133, 0.7367, 0.5512], ["O", 0.8942, 0.5475, 0.2992], ["O", 0.0537, 0.4633, 0.0917], ["N", 0.8691, 0.2983, 0.0279], ["O", 0.1954, 0.2654, 0.0644], ["O", 0.4505, 0.18, 0.9077], ["Ga", 0.5107, 0.4476, 0.4983], ["Ga", 0.7388, 0.4015, 0.0489], ["Ga", 0.0341, 0.8297, 0.3501], ["O", 0.9685, 0.9153, 0.2335], ["O", 0.4087, 0.3216, 0.5605], ["Ga", 0.4833, 0.1782, 0.5325], ["Ga", 0.8594, 0.8394, 0.1037], ["Ga", 0.0769, 0.0196, 0.1885], ["O", 0.0446, 0.2287, 0.8826], ["Be", 0.0918, 0.7436, 0.7203], ["Be", 0.3793, 0.7798, 0.3007], ["Ga", 0.5195, 0.6315, 0.3011], ["O", 0.3659, 0.061, 0.1122], ["O", 0.5502, 0.6444, 0.9623], ["Ga", 0.3796, 0.549, 0.7057], ["O", 0.9683, 0.7246, 0.0556], ["Ga", 0.5368, 0.2499, 0.0233], ["O", 0.4567, 0.4377, 0.7916], ["O", 0.7572, 0.8312, 0.2301], ["O", 0.4381, 0.2979, 0.1397], ["Be", 0.5087, 0.8903, 0.9778], ["Ga", 0.7234, 0.3081, 0.5024], ["O", 0.2862, 0.2486, 0.7581], ["O", 0.3579, 0.66, 0.8081], ["N", 0.6144, 0.3718, 0.9555], ["Ga", 0.6573, 0.2396, 0.2675], ["Ga", 0.7463, 0.954, 0.8928], ["O", 0.7855, 0.999, 0.0772], ["Ga", 0.3097, 0.2005, 0.1568], ["Ga", 0.3833, 0.4077, 0.2507], ["N", 0.6857, 0.7167, 0.5522], ["O", 0.1029, 0.7167, 0.2577], ["O", 0.745, 0.1223, 0.8786], ["O", 0.3049, 0.2717, 0.3034], ["O", 0.9311, 0.4957, 0.8847], ["O", 0.5013, 0.7846, 0.3923], ["Ga", 0.9451, 0.9285, 0.7449], ["Ga", 0.9404, 0.5606, 0.0355], ["O", 0.9195, 0.7578, 0.4337], ["Ga", 0.5477, 0.9488, 0.4212], ["O", 0.5815, 0.9483, 0.8807], ["Ga", 0.201, 0.9998, 0.7525], ["Ga", 0.756, 0.5408, 0.2312], ["N", 0.3613, 0.9756, 0.7398], ["Ga", 0.9227, 0.3347, 0.8696], ["Ga", 0.5066, 0.4903, 0.9386], ["O", 0.0857, 0.5278, 0.423], ["O", 0.2028, 0.427, 0.9018], ["Ga", 0.1167, 0.7575, 0.1027], ["O", 0.5914, 0.2444, 0.4174], ["O", 0.0786, 0.6294, 0.7945], ["Ga", 0.285, 0.9617, 0.0139], ["Be", 0.4495, 0.9747, 0.1911], ["O", 0.4259, 0.7027, 0.1952], ["Ga", 0.7538, 0.7704, 0.394], ["Ga", 0.0224, 0.2957, 0.1146], ["Ga", 0.6651, 0.9538, 0.179], ["O", 0.2192, 0.6604, 0.0405], ["O", 0.892, 0.3354, 0.4701], ["N", 0.5515, 0.1736, 0.695], ["O", 0.2951, 0.6943, 0.3816], ["Ga", 0.727, 0.574, 0.6188], ["O", 0.1747, 0.8395, 0.774], ["O", 0.5451, 0.8926, 0.6175], ["Ga", 0.285, 0.9988, 0.3816], ["O", 0.3549, 0.9084, 0.2712], ["O", 0.7623, 0.8088, 0.9705], ["O", 0.2438, 0.4844, 0.2174], ["O", 0.7505, 0.6255, 0.7914], ["N", 0.02, 0.2885, 0.2828], ["Ga", 0.9138, 0.6217, 0.7698], ["O", 0.7817, 0.9473, 0.7274], ["O", 0.9532, 0.7762, 0.7181], ["N", 0.8944, 0.5505, 0.6159], ["Be", 0.4114, 0.9362, 0.6111], ["O", 0.196, 0.0592, 0.9124], ["O", 0.9324, 0.965, 0.9036], ["Ga", 0.1591, 0.2408, 0.3574], ["O", 0.8296, 0.3099, 0.7392], ["Ga", 0.2018, 0.2647, 0.8973], ["O", 0.0088, 0.1221, 0.0915], ["O", 0.116, 0.7052, 0.5831], ["Ga", 0.2168, 0.4971, 0.0503], ["Ga", 0.449, 0.2814, 0.7722], ["N", 0.3773, 0.84, 0.9606], ["O", 0.0546, 0.368, 0.7061], ["O", 0.1604, 0.8988, 0.4339]]}, "structure_after_r2scan": {"lattice_angstrom": [[11.691, -0.133, -0.083], [-0.133, 11.582, -0.022], [-0.083, -0.022, 11.439]], "sites_fractional": [["Ga", 0.7092, 0.6575, 0.9464], ["O", 0.536, 0.9088, 0.1041], ["Ga", 0.9771, 0.4257, 0.35], ["Ga", 0.7947, 0.0656, 0.4532], ["O", 0.158, 0.9103, 0.0945], ["O", 0.5641, 0.0286, 0.278], ["Be", 0.9186, 0.2137, 0.3674], ["O", 0.9527, 0.1004, 0.4457], ["N", 0.0547, 0.038, 0.6989], ["O", 0.1859, 0.0881, 0.2868], ["Ga", 0.2325, 0.7694, 0.5066], ["Ga", 0.386, 0.6865, 0.0314], ["Ga", 0.332, 0.8127, 0.7968], ["O", 0.2469, 0.4729, 0.6506], ["O", 0.7923, 0.1713, 0.3258], ["O", 0.7083, 0.3828, 0.2166], ["Ga", 0.7014, 0.8656, 0.6162], ["Ga", 0.7132, 0.1938, 0.7319], ["O", 0.6481, 0.1733, 0.1146], ["O", 0.7552, 0.1662, 0.5747], ["Ga", 0.9155, 0.3931, 0.6247], ["Ga", 0.0388, 0.0792, 0.9333], ["Ga", 0.9822, 0.6303, 0.5031], ["N", 0.711, 0.93, 0.4577], ["Ga", 0.4904, 0.0529, 0.8015], ["Ga", 0.1883, 0.5935, 0.3161], ["Ga", 0.0553, 0.1228, 0.568], ["N", 0.1632, 0.2251, 0.5165], ["O", 0.3821, 0.5177, 0.0372], ["O", 0.359, 0.8026, 0.5915], ["Ga", 0.137, 0.4921, 0.7666], ["Ga", 0.2551, 0.3169, 0.6108], ["N", 0.7818, 0.5612, 0.0702], ["N", 0.6575, 0.4351, 0.5683], ["Ga", 0.7886, 0.1575, 0.0301], ["N", 0.4167, 0.0298, 0.4871], ["O", 0.676, 0.6465, 0.3118], ["O", 0.4646, 0.5838, 0.5824], ["N", 0.4811, 0.4888, 0.3461], ["Ga", 0.5117, 0.735, 0.5519], ["O", 0.8871, 0.5434, 0.3208], ["O", 0.0518, 0.4637, 0.0957], ["N", 0.8708, 0.299, 0.0246], ["O", 0.2023, 0.2699, 0.0647], ["O", 0.4519, 0.1785, 0.9089], ["Ga", 0.512, 0.4485, 0.4993], ["Ga", 0.7423, 0.4003, 0.0477], ["Ga", 0.0335, 0.8297, 0.35], ["O", 0.9723, 0.9142, 0.2292], ["O", 0.4109, 0.3204, 0.5584], ["Ga", 0.4855, 0.1777, 0.5321], ["Ga", 0.8612, 0.8425, 0.1044], ["Ga", 0.0813, 0.0187, 0.1851], ["O", 0.0477, 0.2303, 0.8849], ["Be", 0.0899, 0.7441, 0.713], ["Be", 0.3794, 0.7786, 0.2997], ["Ga", 0.5206, 0.6344, 0.2977], ["O", 0.3686, 0.0619, 0.1136], ["O", 0.5534, 0.6444, 0.9623], ["Ga", 0.3785, 0.5474, 0.7087], ["O", 0.9676, 0.726, 0.0556], ["Ga", 0.5369, 0.2506, 0.0259], ["O", 0.454, 0.4372, 0.7952], ["O", 0.7589, 0.8385, 0.2305], ["O", 0.4428, 0.2974, 0.1447], ["Be", 0.5081, 0.8888, 0.9768], ["Ga", 0.7219, 0.3091, 0.5018], ["O", 0.2877, 0.2496, 0.7597], ["O", 0.3545, 0.659, 0.8103], ["N", 0.6133, 0.3734, 0.9569], ["Ga", 0.6572, 0.2355, 0.2665], ["Ga", 0.7449, 0.9529, 0.8933], ["O", 0.7857, 0.0022, 0.0743], ["Ga", 0.3123, 0.2005, 0.1576], ["Ga", 0.3833, 0.4099, 0.2502], ["N", 0.6828, 0.7155, 0.551], ["O", 0.0985, 0.7136, 0.2596], ["O", 0.7444, 0.1212, 0.8749], ["O", 0.3036, 0.2749, 0.3042], ["O", 0.9301, 0.5, 0.8861], ["O", 0.5008, 0.7839, 0.3917], ["Ga", 0.9448, 0.9271, 0.7469], ["Ga", 0.9409, 0.5621, 0.0374], ["O", 0.9154, 0.7607, 0.43], ["Ga", 0.5472, 0.9481, 0.4189], ["O", 0.5813, 0.9478, 0.8807], ["Ga", 0.2029, 0.9991, 0.7516], ["Ga", 0.7568, 0.539, 0.236], ["N", 0.3613, 0.9761, 0.7379], ["Ga", 0.9305, 0.3384, 0.8651], ["Ga", 0.5075, 0.4906, 0.9436], ["O", 0.086, 0.5246, 0.4225], ["O", 0.199, 0.4306, 0.9013], ["Ga", 0.1163, 0.7562, 0.1034], ["O", 0.5912, 0.2446, 0.4158], ["O", 0.0804, 0.6306, 0.7888], ["Ga", 0.2868, 0.9606, 0.0136], ["Be", 0.4522, 0.9765, 0.1907], ["O", 0.4247, 0.7034, 0.193], ["Ga", 0.7516, 0.7738, 0.3935], ["Ga", 0.0201, 0.2946, 0.1141], ["Ga", 0.6671, 0.9568, 0.1771], ["O", 0.217, 0.6595, 0.0423], ["O", 0.889, 0.3325, 0.4705], ["N", 0.5498, 0.1751, 0.6958], ["O", 0.2941, 0.695, 0.3804], ["Ga", 0.7266, 0.5756, 0.6201], ["O", 0.1767, 0.8384, 0.7655], ["O", 0.5442, 0.8879, 0.6233], ["Ga", 0.2877, 0.9974, 0.38], ["O", 0.3589, 0.908, 0.271], ["O", 0.7624, 0.8086, 0.972], ["O", 0.2449, 0.4848, 0.2188], ["O", 0.7532, 0.6264, 0.792], ["N", 0.0184, 0.2847, 0.2837], ["Ga", 0.9155, 0.6228, 0.769], ["O", 0.7834, 0.9424, 0.7294], ["O", 0.9546, 0.7763, 0.717], ["N", 0.8915, 0.5524, 0.6135], ["Be", 0.4138, 0.9338, 0.6111], ["O", 0.1976, 0.0569, 0.9127], ["O", 0.9342, 0.9645, 0.9061], ["Ga", 0.1592, 0.2404, 0.3563], ["O", 0.8253, 0.3135, 0.7408], ["Ga", 0.2035, 0.269, 0.8977], ["O", 0.0159, 0.123, 0.0901], ["O", 0.1088, 0.7066, 0.574], ["Ga", 0.2151, 0.4965, 0.0522], ["Ga", 0.4512, 0.281, 0.7751], ["N", 0.3764, 0.8403, 0.9588], ["O", 0.0418, 0.3721, 0.7151], ["O", 0.1627, 0.899, 0.4319]]}, "run_times": ["r²SCAN and HSE06 on the channel's crystal in our DFT code (4 atoms): 11 s on 16 vCPUs (Intel Xeon).", "melt, quench and vibrations of the glass with PET-MAD, 6 runs (132 atoms): 1,112 to 2,345 s each on 4 vCPUs (AMD EPYC, Intel Xeon).", "r²SCAN relaxation of the glass in our DFT code, 6 runs (132 atoms): 238 to 666 s each on 16 vCPUs (AMD EPYC).", "levels of the glass in our DFT code, once with HSE06 and twice with dielectric-dependent PBE0, 6 runs (132 atoms): 430 to 1,389 s each on 16 vCPUs (AMD EPYC, Intel Xeon).", "melt and quench of the insulator on the channel with PET-MAD, 10 runs (313 atoms): 888 to 1,749 s each on 16 vCPUs (AMD EPYC, Intel Xeon).", "r²SCAN relaxation of the stack in our DFT code, 10 runs (403 atoms): 403 to 1,010 s each on 16 vCPUs (AMD EPYC, Intel Xeon)."]}